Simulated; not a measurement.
{"formula": "ZrAgAu", "space_group": "P2_1/m", "property": "a calculation that gave no result", "of": {"calculation": "magnetocrystalline anisotropy", "settings": {"functional": "r2SCAN", "self-consistent": false}}, "method": {"name": "magnetocrystalline anisotropy, for the crystal as relaxed in r²SCAN", "program": "dft"}, "notes": ["The remaining notes are on the crystal's structure and ground state.", "r²SCAN can give a metal moments that are too large, or that the real one lacks, and can choose the wrong order."], "caution": "The crystal's structure or ground state is in some doubt; see the notes after the results.", "structure": {"cell": {"a": 5.077, "b": 4.99, "c": 5.082, "beta": 119.09}, "sites": [["Zr", "2e", 0.02, 0.25, 0.2246], ["Ag", "2e", 0.3551, 0.25, 0.8819], ["Au", "2e", 0.6786, 0.25, 0.5409]], "relaxed_in": "r²SCAN", "starting_structure": "a calculated one from the Alexandria database"}, "ground_state": {"method": "r²SCAN", "program": "dft", "energy_above_hull_meV_per_atom": 26, "magnetic_order": "antiferromagnetic", "kind_of_order_is_decided_in_this_method": false}, "notes_on_the_results": {"notes": ["The anisotropy is not settled, since the spins' response to spin–orbit coupling could not be solved.", "The remaining notes are on the crystal's structure and ground state.", "The magnetic order is undecided, since the lowest states are too close to rank with confidence."]}, "run_times": {"this_calculation": ["r²SCAN single point with force-theorem magnetic anisotropy, stopped by an error (12 atoms, 168 k-points, spin-polarised): 1.7 min on 16 vCPUs (Intel Xeon)."]}}